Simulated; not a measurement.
{"formula": "HfMo2", "space_group": "Fd-3m", "property": "relaxed structure and ground state", "method": {"name": "r²SCAN", "program": "ABINIT 10.8.3", "in_general": "The crystal is relaxed with density functional theory in ABINIT, a plane-wave PAW code, using r²SCAN, a meta-GGA functional, with spin. DFT starts from a learned potential's guess (PET-MAD or PET-OMat) where that lies near the starting structure, and from the starting structure too where the guess goes far. A few collinear magnetic orders are tried wherever a moment survives, and the relaxation keeps the starting symmetry unless such an order lowers it. All this is at 0 K, for perfectly ordered crystals, without zero-point energy, spin–orbit coupling, a Hubbard U or long-range dispersion forces. ABINIT's PAW files are the JTH set, which was made with PBE."}, "structure": {"origin_choice": 2, "cell": {"a": 7.552}, "sites": [["Hf", "8a", 0.125, 0.125, 0.125], ["Mo", "16d", 0.5, 0.5, 0.5]], "relaxed_in": "r²SCAN", "starting_structure": "a measured one from the Crystallography Open Database", "before_relaxation": {"space_group": "Fd-3m", "origin_choice": 2, "cell": {"a": 7.545}, "sites": [["Hf", "8a", 0.125, 0.125, 0.125], ["Mo", "16d", 0.5, 0.5, 0.5]]}}, "values": {"volume_Å3_per_atom": 17.95, "density_g_per_cm3": 11.42, "formation_energy_eV_per_atom": -0.172, "band_gap_eV": 0.0, "magnetic_order": "none"}, "measured": ["Measured at an unlisted temperature: a = 7.545 Å (Rapp, Journal of the Less-Common Metals 21, 27, 1970; COD 1522747). The relaxed volume is 0.3% larger."], "notes_on_the_results": {"notes": ["Relaxed HfMo₂: space group Fd-3m, 6 atoms in the primitive cell, 17.95 Å³ per atom, 11.42 g/cm³", "Neighbours: Hf has 12 Mo at 3.13 Å and 4 Hf at 3.27 Å. Mo has 6 Mo at 2.67 Å and 6 Hf at 3.13 Å [icosahedron].", "Formation energy: −0.172 eV per atom, from hcp Hf (space group P6_3/mmc) and bcc Mo (space group Im-3m).", "Magnetism: no moments. No lower state came from starting with parallel spins.", "Band gap (r²SCAN): none, so it is a metal. The density of states at the Fermi level, averaged over about 0.1 eV, is 0.47 per eV per atom."]}, "run_times": {"this_calculation": ["ABINIT, r²SCAN single point, 4 runs (6 atoms): from 46 s (6×6×6 k-mesh, light settings) to 1.8 min (6×6×6 k-mesh, spin-polarised, light settings) on 16 vCPUs (AMD EPYC), summing to 5.7 min.", "The learned potential PET-OMat, finite-difference Hessian to precondition DFT's relaxation (6 atoms): 11 s on 4 vCPUs (AMD EPYC).", "ABINIT, r²SCAN relaxation (6 atoms, 6×6×6 k-mesh, 2 steps): 1.7 min on 16 vCPUs (AMD EPYC).", "ABINIT, r²SCAN single point with band energies (6 atoms, 432 k-points, bands at 45 k-points): 1.8 min on 16 vCPUs (AMD EPYC).", "Together these used 2.5 vCPU-hours."]}}